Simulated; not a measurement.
{"formula": "Zr3Si", "space_group": "P4_2/n", "property": "orbital make-up of the electronic states", "method": {"name": "r²SCAN, with Löwdin's projections of the states", "program": "our DFT code", "known_error": "In our tests on 61 crystals, our DFT code and VASP agreed within 0.05 eV on a centre and 1 point on a share nine times in ten, but another choice of orbitals often changes a share by 10 to 60% of itself, and typically moves a centre by 0.1 eV, or by 0.3 for an early metal's d and 0.7 for a metal's p."}, "notes": ["Our DFT code projects the states on free atoms' orbitals, made orthogonal by Löwdin's method, and our own script averages over energy, so counts and shares are approximate.", "A shell's centre is the mean energy of the middle 80% of its filled states, over all its element's atoms, and its marks are the means around their 10% and 90% points. Its count includes its share of the bonds, so a formally empty shell has one too.", "Energies are from the Fermi level, and states are counted down to −17 eV. A shell may have gaps between its marks, so its centre is a mean and needn't be a level. Weight in a distant band can pull a mark far out, and the centre too.", "Densities of states are of both spins, and are converged to about 5%, except beside narrow peaks and in dips. Those at the Fermi level are averaged over about 0.1 eV, so beside a steep edge they take in its tail.", "The rest of the states lies in shells that aren't named, such as most elements' outer s, or in no orbital, as between the atoms. Most metals' empty p shells aren't projected on, so their neighbours' counts and shares take in part of that weight."], "structure": {"origin_choice": 2, "cell": {"a": 11.025, "c": 5.443}, "sites": [["Zr", "8g", 0.0338, 0.5706, 0.2404], ["Zr", "8g", 0.1121, 0.2224, 0.0275], ["Zr", "8g", 0.1417, 0.6678, 0.7179], ["Si", "8g", 0.0448, 0.2078, 0.5374]], "relaxed_in": "r²SCAN", "starting_structure": "a calculated one from the Materials Project"}, "values": {"filled_shells": {"Zr 4d": {"electrons_per_atom": 3.1, "centre_eV": -1.41, "lower_mark_eV": -4.0, "upper_mark_eV": -0.3}, "Si 3p": {"electrons_per_atom": 3.1, "centre_eV": -2.66, "lower_mark_eV": -4.1, "upper_mark_eV": -1.1}}, "states_at_the_fermi_level_per_eV_per_atom": 1.02, "mean_states_per_eV_per_atom_in_ranges_from_the_fermi_level": {"−1.5 to 0 eV": 1.11, "−0.3 to 0 eV": 0.99, "0 to 0.3 eV": 0.85, "0 to 1.5 eV": 0.72}, "shares_at_the_fermi_level_percent": {"Zr 4d": 83, "Si 3p": 5, "the rest": 12}, "states_at_the_fermi_level_per_eV_per_atom_of_its_element": {"Zr 4d": 1.13, "Si 3p": 0.19}}, "ground_state": {"method": "r²SCAN", "program": "our DFT code", "energy_above_hull_meV_per_atom": 24, "magnetic_order": "none"}, "notes_on_the_results": {"notes": ["Within 1.5 eV of the Fermi level the density of states, per eV and atom and averaged over about 0.1 eV, is highest (1.38) at −0.75 eV. It stays above half of that from −1.78 to +0.33 eV. Within 1.5 eV of the Fermi level it is lowest (0.48) at +1.15 eV."]}, "run_times": {"this_property": ["Our DFT code, r²SCAN single point with density of states (32 atoms, 112 k-points, 432-point k-mesh for the density of states): 81 s on 16 vCPUs (AMD EPYC)."]}}